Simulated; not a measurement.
{"formula": "Ba4Ir3Ag", "space_group": "Pm", "property": "orbital make-up of the electronic states", "method": {"name": "r²SCAN, with Löwdin's projections of the states", "program": "our DFT code", "known_error": "In our tests on 61 crystals, our DFT code and VASP agreed within 0.05 eV on a centre and 1 point on a share nine times in ten, but another choice of orbitals often changes a share by 10 to 60% of itself, and typically moves a centre by 0.1 eV, or by 0.3 for an early metal's d and 0.7 for a metal's p."}, "notes": ["Our DFT code projects the states on free atoms' orbitals, made orthogonal by Löwdin's method, and our own script averages over energy, so counts and shares are approximate.", "A shell's centre is the mean energy of the middle 80% of its filled states, over all its element's atoms, and its marks are the means around their 10% and 90% points. Its count includes its share of the bonds, so a formally empty shell has one too.", "Energies are from the Fermi level, and states are counted down to −12 eV, or −17 for Ba 5p. A shell may have gaps between its marks, so its centre is a mean and needn't be a level. Weight in a distant band can pull a mark far out, and the centre too.", "Densities of states are of both spins, and are converged to about 5%, except beside narrow peaks and in dips. Those at the Fermi level are averaged over about 0.1 eV, so beside a steep edge they take in its tail.", "The rest of the states lies in shells that aren't named, such as most elements' outer s, or in no orbital, as between the atoms. Most metals' empty p shells aren't projected on, so their neighbours' counts and shares take in part of that weight.", "The empty d shell of Ba is projected on for the shares, and not for the counts.", "The d shell of Ba is wide enough to take in part of the neighbours' states, so its weight at the Fermi level can be too high.", "These states are calculated without spin–orbit coupling, which would split Ba 5p and Ir 5d."], "values": {"filled_shells": {"Ba 5p": {"electrons_per_atom": 6.0, "centre_eV": -13.75, "lower_mark_eV": -14.2, "upper_mark_eV": -13.4}, "Ir 5d": {"electrons_per_atom": 8.4, "centre_eV": -2.05, "lower_mark_eV": -4.3, "upper_mark_eV": -0.9}, "Ag 4d": {"electrons_per_atom": 9.9, "centre_eV": -4.98, "lower_mark_eV": -5.2, "upper_mark_eV": -4.6}}, "states_at_the_fermi_level_per_eV_per_atom": 0.2, "mean_states_per_eV_per_atom_in_ranges_from_the_fermi_level": {"−1.5 to 0 eV": 1.17, "−0.3 to 0 eV": 0.24, "0 to 0.3 eV": 0.42, "0 to 1.5 eV": 0.7}, "shares_at_the_fermi_level_percent": {"Ir 5d": 44, "Ba 5d": 34, "Ag 4d": 1, "the rest": 22}, "states_at_the_fermi_level_per_eV_per_atom_of_its_element": {"Ba 5d": 0.13, "Ir 5d": 0.23, "Ag 4d": 0.008}}, "structure": {"cell": {"a": 6.15, "b": 4.589, "c": 8.775, "beta": 92.75}, "sites": [["Ba", "1a", 0, 0, 0], ["Ba", "1a", 0.3122, 0, 0.5056], ["Ba", "1b", 0.509, 0.5, 0.8746], ["Ba", "1b", 0.7853, 0.5, 0.3487], ["Ir", "1a", 0.5165, 0, 0.1418], ["Ir", "1a", 0.853, 0, 0.6543], ["Ir", "1b", 0.9644, 0.5, 0.696], ["Ag", "1b", 0.2885, 0.5, 0.2119]], "relaxed_in": "r²SCAN", "starting_structure": "a calculated one from the Open Quantum Materials Database"}, "ground_state": {"method": "r²SCAN", "program": "our DFT code", "energy_above_hull_meV_per_atom": 94, "magnetic_order": "none"}, "notes_on_the_results": {"notes": ["Within 1.5 eV of the Fermi level the density of states, per eV and atom and averaged over about 0.1 eV, is highest (2.78) at −1.30 eV. It stays above half of that from −1.58 to −1.07 eV, which reaches beyond those 1.5 eV. Within 1.5 eV of the Fermi level it is lowest (0.16) at −0.05 eV."]}, "run_times": {"this_property": ["Our DFT code, r²SCAN single point with density of states, 2 runs (8 atoms, 192 k-points, 1,232-point k-mesh for the density of states): 66 s to 1.7 min each on 16 vCPUs.", "Of these, the runs added for the analysis of the shells (methods run: r²SCAN) used 18 vCPU-minutes.", "Of these, the runs added for the analysis of the Fermi level (methods run: r²SCAN) used 27 vCPU-minutes.", "A calculation may also rest on runs that weren't added for it."]}}